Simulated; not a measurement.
{"step": "CHCO* → CHC* + O*", "face": "Mo(111)", "about": "Part of a network of reactions for the thermal atomic layer deposition of Mo on itself. The slab was cut from the crystal at rev-vdW-DF2's lattice (a = 3.149 Å), and is 9.7 Å thick, with its lowest 50% of atoms held. In rev-vdW-DF2 its surface energy is 8% above that of the lowest face that was tried, (110). In rev-vdW-DF2's tests of this slab with Cl, CO and an adatom, a finer k-mesh than the energies' moved an energy of adsorption by up to 0.03 eV (1.5%), a wider cell (where the site was the same) by 0.010 eV (0.6%), and more held layers by 0.06 eV (3.7%), where the percentages are of those energies' mean size.", "method": "Plane-wave PAW DFT in our DFT code. rev-vdW-DF2 made the structures and vibrations, from starts that learned potentials proposed, and r²SCAN+rVV10, optB88-vdW and RPBE are single points on those structures. optB88-vdW is close kin to rev-vdW-DF2, so their agreement shows little, and RPBE has no dispersion, so it binds large fragments too weakly. A star marks what is adsorbed. Each fragment is alone in its cell on a clean face, where a film that grows is crowded and rough. Energies are electronic, with no zero-point energy unless they say so. The slab is Mo84, with its lowest 42 atoms held, in a cell of 1.20 nm² by 25 Å, with a dipole correction. Its k-mesh is 2×2 shifted for structures and 3×3 shifted for energies, which are extrapolated from a Gaussian smearing of 0.2 eV. Each energy had a search for lower electronic states. rev-vdW-DF2's also tested for a magnet, and the other methods have spin only where it found one. Wavenumbers are with the slab held still, so by the reduced mass the stretch of a bond to one of its atoms is too low, by up to about half where that atom is much the lighter. Reactants and products are each at their lowest found, and apart, from runs that aren't among those timed here. Atoms count as bonded within 1.22 times the sum of their covalent radii plus 0.1 Å, and hollows of different stacking aren't told apart.", "search": "The learned potential PET-MAD began 18 scans and 40 guesses with the bonds half made, and refined the lowest, which it also tried at 24 other places. Another learned potential climbed from 32 copies of the lowest tops. DFT tried 3 of the lowest paths, and a lower one may exist. Moves between sites and conformers are taken to be faster than the step. One calculator jumped between all these structures, which is the likely cause of any warning on its trajectory's energy.", "known_errors": ["Against 15 barriers of small molecules on Ru, Rh, Ir and NiAl, derived from measurements (three are those of functionals that match molecular beams, one of them RPBE), the mean absolute error was 0.41 eV (46% of the mean size) in rev-vdW-DF2, 0.50 (55%) in r²SCAN+rVV10, 0.35 (39%) in optB88-vdW and 0.16 (18%) in RPBE. On average rev-vdW-DF2 put the 7 from the gas 0.56 eV (77%) too low, the 5 splittings on the surface 0.29 eV (31%) too low and the 3 recombinations 0.28 eV (22%) too high. In rev-vdW-DF2, 29 differences between them of over 0.2 eV (0.87 on average) were 58% off, and 86% had the right sign. So rev-vdW-DF2 missed our pass mark (0.2 eV and 25%, with differences under 50% off and 85% right in sign). RPBE met it. Trends between faces are barely tested. No measured case had a halogen, a precursor or a large ligand, or was on Mo or a silicide.", "A random 162 steps were searched again on PET-MAD alone, about three times as hard and from another seed. In rev-vdW-DF2 its top was over 0.1 eV lower (about 14% of a typical barrier) in 24, and that much higher in 11. Only 10 of the lower ones were converged saddles that lead to the products, and those were at most 0.5 eV lower.", "As a test of the program alone, VASP made r²SCAN+rVV10 single points on the same structures for 1099 steps of smaller fragments without spin. Its barriers differed from our DFT code's by a mean 0.004 eV (0.6% of their mean size), and by at most 0.03."], "outcome": "The top is a saddle that was converged on DFT's forces, with a negative curvature along its mode. DFT relaxations from its two sides gave the structures before and after it. Those could stop at 0.05 eV/Å, so either may be a shelf and no true minimum.", "top_above_the_reactants_eV": {"rev-vdW-DF2": 0.76, "r²SCAN+rVV10": 0.86, "optB88-vdW": 0.74, "RPBE": 0.72, "range": "0.14 eV, 18% of their mean size (0.12 eV without RPBE)"}, "reaction_energy_eV": {"rev-vdW-DF2": -1.09, "r²SCAN+rVV10": -1.16, "optB88-vdW": -1.09, "RPBE": -0.86, "range": "0.30 eV, 29% of their mean size (0.07 eV without RPBE)", "signs": "agree"}, "rates": {"about": "By transition-state theory, at kT/h over the highest in free energy of the top and the two sides, with no tunnelling, diffusion or count of equivalent paths. Where two fragments meet, a constant is per site, and is to be multiplied by both coverages. The adsorbate's atoms vibrate harmonically on a rigid slab, with imaginary modes and those under 50 cm⁻¹ raised to that, which understates the entropy of what is loosely bound.", "°C": [200, 300, 400], "forward": {"rev-vdW-DF2_zero_point_change_to_the_top_eV": -0.05, "rev-vdW-DF2_prefactor_over_the_top_at_300_°C_per_s": "9.3e+12", "log10_rate_constant_per_s": {"rev-vdW-DF2": [5.3, 6.7, 7.7], "r²SCAN+rVV10": [4.3, 5.8, 6.9], "optB88-vdW": [5.6, 6.9, 7.9], "RPBE": [5.7, 7.0, 8.0], "range": [1.4, 1.2, 1.1], "range_without_RPBE": [1.3, 1.1, 1.0]}}, "backward": {"rev-vdW-DF2_zero_point_change_to_the_top_eV": -0.01, "rev-vdW-DF2_prefactor_over_the_top_at_300_°C_per_s": "8.2e+12", "log10_rate_constant_per_s": {"rev-vdW-DF2": [-6.7, -3.3, -0.8], "r²SCAN+rVV10": [-8.6, -4.8, -2.1], "optB88-vdW": [-6.5, -3.1, -0.7], "RPBE": [-4.0, -1.0, 1.1], "range": [4.6, 3.8, 3.2], "range_without_RPBE": [2.1, 1.7, 1.4]}}}, "in_rev-vdW-DF2": {"apart": {"CHCO*": "C to 4 Mo (×2); O to 1 Mo", "CHC*": "C to 4 Mo (×2)", "O*": "O to 4 Mo"}, "along_the_path": {"before": {"eV_against_the_top_on_the_structures_mesh": -0.74, "parting_C3–O4_Å": 1.36, "bonded": "C to 4 Mo (×2); O to 1 Mo"}, "top": {"eV_against_the_top_on_the_structures_mesh": 0.0, "parting_C3–O4_Å": 1.88, "bonded": "C to 4 Mo (×2); O to 1 Mo"}, "after": {"eV_against_the_top_on_the_structures_mesh": -1.19, "parting_C3–O4_Å": 3.15, "bonded": "C to 4 Mo (×2); O to 1 Mo"}}, "at_the_top": {"bonds_to_the_slab_Å": {"C1–Mo(s)": [2.25, 2.26, 2.29, 2.41], "C3–Mo(s)": [2.15, 2.19, 2.21, 2.33], "O4–Mo(s)": [1.82]}, "own_bonds_Å": {"C1–H2": 1.13, "C1–C3": 1.45}, "bader_charge_e": -2.04, "bader_charges_e": {"C1": -0.67, "H2": 0.02, "C3": -0.59, "O4": -0.81}, "work_function_eV": {"clean": 4.27, "with_it": 4.55}, "d_band_centre_of_the_bonded_atoms_when_clean_eV": -0.16, "largest_move_of_a_slab_atom_Å": 0.19, "wavenumbers_cm-1": "471i 163 323 344 406 469 511 678 701 948 1060 2629", "structure_Å": "C1 0.00 0.00 0.65; H2 0.50 -0.44 1.56; C3 -1.40 -0.39 0.54; O4 -1.64 -1.81 1.75; Mo(s) -0.51 -0.74 -1.43; Mo(s) 1.22 1.35 -0.67; Mo(s) -1.34 1.76 0.05; Mo(s) 2.00 -1.18 0.03; Mo(s) -3.14 -0.17 -0.69; Mo(s) -2.10 -2.58 0.17"}}, "run_times": ["a search for a fragment's poses with the learned potential PET-MAD (88 atoms): 507 s on 16 vCPUs (AMD EPYC).", "a search for a step's saddles with the learned potential PET-MAD (88 atoms): 227 s on 16 vCPUs (AMD EPYC).", "rev-vdW-DF2 search for a saddle and its ends in our DFT code, with the learned potential PET-MAD choosing the steps, 2 runs (88 atoms): 739 to 1,137 s each on 16 vCPUs (AMD EPYC, Intel Xeon).", "rev-vdW-DF2 relaxation of a slab in our DFT code (84 atoms): 71 s on 16 vCPUs (Intel Xeon).", "rev-vdW-DF2 single point on a slab in our DFT code, with a search for lower electronic states, 3 runs (84 to 88 atoms): 55 to 1,369 s each on 16 vCPUs (AMD EPYC, Intel Xeon).", "r²SCAN+rVV10 single point on a slab in our DFT code, with a search for lower electronic states, 2 runs (84 to 88 atoms): 183 to 216 s each on 16 vCPUs (AMD EPYC).", "optB88-vdW single point on a slab in our DFT code, with a search for lower electronic states, 2 runs (84 to 88 atoms): 81 to 177 s each on 16 vCPUs (Intel Xeon).", "RPBE single point on a slab in our DFT code, with a search for lower electronic states, 2 runs (84 to 88 atoms): 98 to 168 s each on 16 vCPUs (Intel Xeon).", "searches for saddles and their ends with a learned potential, and not DFT (88 atoms): 15 s on one shared H100.", "rev-vdW-DF2 force constants of an adsorbate by finite differences in our DFT code (88 atoms): 1,261 s on 16 vCPUs (Intel Xeon)."]}